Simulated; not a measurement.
{"formula": "Ta4GaSi", "space_group": "P4/mcc", "property": "optical response and colour of a metal", "method": {"name": "r²SCAN", "program": "dft", "known_error": "In our tests on 21 metals, its reflectance near 633 nm missed the measured one by 4 percentage points in the median, but by 19 to 28 in copper, TiN and AuAl₂, and in an earlier test by 38 in VN."}, "notes": ["The spectrum is that of independent particles, without local fields or spin–orbit coupling. The free electrons' damping isn't calculated, but taken as 0.1 eV. The transitions between bands are smeared by 0.1 eV, and their lifetimes, which would smooth peaks and dips, are left out.", "A reflectance is a flat surface's at normal incidence, and the colour is that of its mirror reflection in daylight. They and ε are means over polarisations. The film is free-standing and has that mean ε, and the sunlight is AM1.5G. The sphere is far smaller than the wavelength, and a value for a range is a mean over photon energy.", "The lowest plasmon is taken as the first energy at which ε₁ rises through zero with an ε₂ under 2, or under 5 if that zero is sharp. The strongest peak of energy loss can lie far higher. Over 8 eV ε₁ often grazes zero, so the plasmon can be many eV wide, and another zero could have counted. Its energy hasn't been tested against measurement."], "values": {"unscreened_plasma_energy_of_free_electrons_eV": 3.42, "least_unscreened_plasma_energy_over_polarisations_eV": 2.62, "polarisation_of_plasmon_and_onset": "along c", "lowest_plasmon_eV": 19.33, "interband_onset_eV": null, "reflectance_percent": {"450 nm": 50, "550 nm": 52, "633 nm": 53, "650 nm": 53}, "permittivity_at_633_nm": {"ε1": 6.1, "ε2": 24}, "interband_ε2": {"0.5 eV": 52, "0.75 eV": 29, "1 eV": 22, "1.25 eV": 23, "1.5 eV": 25, "2 eV": 24, "3 eV": 18, "5 eV": 9.9}, "colour_CIELAB": {"L*": 78, "a*": -1, "b*": 2, "C*": 2}, "sunlight_absorbed_by_an_opaque_piece_percent": 45, "daylight_through_a_10_nm_film_percent": 19, "width_of_hyperbolic_range_eV": 0.0, "absorption_of_a_small_sphere_in_water_um2_per_um3": {"400 to 700 nm": 12, "700 to 1350 nm": 4.8}, "mean_interband_ε2_from_800_to_2500_nm": 28}, "structure": {"cell": {"a": 6.221, "c": 5.08}, "sites": [["Ta", "8m", 0.1664, 0.3461, 0], ["Ga", "2a", 0, 0, 0.25], ["Si", "2c", 0.5, 0.5, 0.25]], "relaxed_in": "r²SCAN", "starting_structure": "a calculated one, made by putting other elements into a structure from the Materials Project or the Crystallography Open Database and relaxing it with the learned potential PET-OMat"}, "ground_state": {"method": "r²SCAN", "program": "dft", "energy_above_hull_meV_per_atom": 10, "magnetic_order": "none"}, "notes_on_the_results": {"notes": ["The DFT code found the electrons' ground state again for the spectrum, with its own PAW datasets, at the structure that an earlier build had relaxed. The spectrum's ε₁ includes, at each photon energy, the part from the empty bands above those that are summed, and from the atoms' cores where their datasets allow that.", "The free electrons' plasma energy is 3.42 eV (2.6 across c and 4.6 along c). The plasmon is given for light polarised along c, where the crystal conducts best. That polarisation's ε₁ first rises through zero at 1.19 eV, but with an ε₂ of 17 that is too damped to count as a plasmon. The lowest zero that is sharp, or has little loss, is the plasmon at 19.33 eV.", "For light polarised along c, the ε₂ of the transitions between bands is already over 1 at 0.3 eV, the lowest energy that is looked at, so no onset is given. A clear window, in which it stays under 1 just above the plasmon, is looked for only where the plasmon lies under 5 eV.", "At 633 nm, depending on the polarisation, it reflects 55% across c and 49% along c, a contrast of 6 points.", "The absorption of a small sphere of it in water has no strong, clear peak between 0.5 and 5 eV, but rises to 46 μm² per μm³ by 5 eV. The sphere's plasmon needs ε₁ near −3.5 and a small ε₂.", "From 3.38 eV to 4.39 eV, ε₁ is negative for one polarisation and positive for another, and that is the widest of several such stretches. But to count as hyperbolic it has to be larger in size than ε₂ in both, and no such range is 0.05 eV wide. Within that stretch it comes nearest at 4.16 eV, where ε is −1.5 + 11i across c and 2.8 + 11i along c."]}, "run_times": {"this_property": ["r²SCAN single point with independent-particle optics (12 atoms, 300 k-points, 100 empty bands, k·p interpolation between 150 of the k-points): 39 s on 16 vCPUs (Intel Xeon)."]}}